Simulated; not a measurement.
{"formula": "SrAgSbSe3", "space_group": "P2_1/m", "property": "refractive index and optical absorption", "method": {"name": "r²SCAN+rVV10 by independent particles, moved to HSE06's gap, without excitons, local fields, phonons or spin–orbit coupling", "program": "dft", "known_error": "In our tests on 54 crystals with direct gaps over 1.2 eV, it missed the refractive index measured below the gap by 3% on average, while Abbe numbers were about a quarter too high, and absorption near the edge was often only half the measured."}, "notes": ["If p, d or f levels of Sb form a band edge, spin–orbit coupling mixes them, which can brighten a weak or forbidden transition, though not one that parity forbids, and can shrink the spread between polarisations.", "The onsets share the error of HSE06's gap. In our tests on 80 compounds of Cu or Ag, HSE06 missed the measured gap by 0.35 eV on average, and was usually too narrow.", "Coordinates of k are in the reciprocal axes of the conventional cell.", "The remaining notes are on the crystal's structure and ground state.", "r²SCAN+rVV10 puts Cu's and Ag's filled d levels too high, so such a compound's gap is typically 0.6 to 1.1 eV too narrow, and can close."], "caution": "Some of these results are doubtful; see the notes after them.", "values": {"refractive_index_at_long_wavelengths": 3.19, "electronic_permittivity": 10.1, "refractive_index_at_589_nm": 3.94, "refractive_index_at_589_nm_by_polarisation": {"along a": 3.72, "perpendicular to the ab plane": 3.83, "along b": 4.25}, "birefringence_at_long_wavelengths": 0.19, "birefringence_at_589_nm": 0.532, "abbe_number": null, "onset_of_direct_absorption_at_1_per_μm_eV": 1.54, "onset_above_band_gap_eV": 0.23, "onset_of_direct_absorption_at_10_per_μm_eV": 2.24, "direct_absorption_at_589_nm_per_μm": 4.1, "efficiency_of_an_ideal_solar_cell_0.5_μm_thick_by_direct_absorption_percent": 24.3}, "structure": {"cell": {"a": 8.382, "b": 4.177, "c": 9.255, "beta": 104.38}, "sites": [["Ag", "2e", 0.0869, 0.25, 0.0869], ["Sr", "2e", 0.1999, 0.25, 0.7532], ["Sb", "2e", 0.6779, 0.25, 0.6513], ["Se", "2e", 0.0975, 0.25, 0.3834], ["Se", "2e", 0.5631, 0.25, 0.3448], ["Se", "2e", 0.7409, 0.25, 0.9867]], "relaxed_in": "r²SCAN+rVV10", "starting_structure": "a calculated one from the Alexandria database"}, "ground_state": {"method": "r²SCAN+rVV10", "program": "dft", "energy_above_hull_meV_per_atom": 56, "magnetic_order": "none"}, "notes_on_the_results": {"notes": ["Every transition is moved up by 0.41 eV, which makes the least direct gap 1.41 eV, as in HSE06. The band gap in HSE06 is 1.31 eV, and without phonons nothing is absorbed between the two.", "The transition across r²SCAN+rVV10's least direct gap, at the zone-boundary point k = (0.5, 0, −0.5), is forbidden or nearly so: its Kane energy 2|p|²/m is under 0.01 eV. The first transition at that point whose mean Kane energy is 1 eV or more lies 0.12 eV higher.", "Some polarisation reaches 1 per μm at 1.51 eV, and at 2.12 eV all of them do, a spread of 0.61 eV. The first polarisation lies at 18° from a and the last perpendicular to the ab plane, 75° apart.", "Up to 8 eV, the mean ε₂, smoothed, has a peak of 16 at 3.5 eV.", "Light of 589 nm lies above the direct gap, so the index there is the real part of a complex one, which we haven't tested and which can change fast with the wavelength. The mean index rises by 0.4369 from 656 to 486 nm, for an Abbe number of 6.7, which doesn't count, since the crystal absorbs at or near those wavelengths.", "Sunlight (AM1.5G) offers 35.6 mA/cm² above the band gap of 1.31 eV, of which a film 500 nm thick on a mirror, with no reflection at its front, absorbs 26.2 by direct transitions. With only the radiative loss of a perfect absorber with that gap, a film's efficiency would be 24.3%.", "Spin–orbit coupling, which is left out, narrows the least direct gap by 0.10 eV, and may move the onsets by as much."]}, "run_times": {"this_property": ["HSE06 single point with band energies (12 atoms, 48 k-points, bands at 2 k-points): 41 s on 16 vCPUs (AMD EPYC).", "HSE06 single point (12 atoms, 48 k-points): 2.0 min on 16 vCPUs (AMD EPYC).", "r²SCAN+rVV10 single point with independent-particle optics, 2 runs (12 atoms, 100 k-points): 20 s (1 k-point for the optics, 29 empty bands) and 7.3 min (67 empty bands) on 16 vCPUs (AMD EPYC).", "Together these used 2.7 vCPU-hours."]}}